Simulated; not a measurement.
{"formula": "RbNaAu2Se2", "space_group": "Amm2", "property": "effective masses", "method": {"name": "r²SCAN+rVV10 without spin–orbit coupling or phonons, as the bare bands' conductivity masses, averaged over each edge's carriers at 300 K", "program": "The DFT code and BoltzTraP2 26.3.1", "known_error": "In our tests against HSE06 with spin–orbit coupling, r²SCAN's mean masses were 8% off for the electrons of 12 semiconductors and 13% off for the holes of nine, which were mostly too light."}, "notes": ["A carrier's mass is the harmonic mean over directions.", "The distance to the next band is the least at one k-point, among the states within 0.1 eV of the edge.", "Spin–orbit coupling on its heavy atoms can change the masses markedly.", "Coordinates of k are in the reciprocal axes of the conventional cell.", "The remaining notes are on the crystal's structure and ground state.", "The gap in r²SCAN+rVV10 is typically 20 to 30% too narrow, by our tests.", "With spin–orbit coupling a gap in r²SCAN+rVV10 is usually too narrow, so it needn't be nearer the real one than the gap without."], "values": {"electron_mass_mₑ": 0.4, "electron_masses_by_direction_mₑ": {"along a": 0.22, "along b": 0.62, "along c": 0.75}, "electron_density_of_states_mass_mₑ": 0.66, "effective_density_of_conduction_states_at_300_K_per_cm3": 1.3e+19, "conduction_bottom_at": "near k = (0, 0, 0.11)", "distance_to_the_next_conduction_band_eV": 0.24, "hole_mass_mₑ": 0.95, "hole_masses_by_direction_mₑ": {"along a": 0.63, "along b": 0.88, "along c": 2.3}, "hole_density_of_states_mass_mₑ": 0.98, "effective_density_of_valence_states_at_300_K_per_cm3": 2.4e+19, "valence_top_at": "zone-boundary point k = (0, 0, 1)", "distance_to_the_next_valence_band_eV": 0.39}, "structure": {"cell": {"a": 6.272, "b": 6.328, "c": 8.655}, "sites": [["Rb", "2a", 0, 0, 0], ["Na", "2b", 0.5, 0, 0.32], ["Au", "4c", 0.2417, 0, 0.6163], ["Se", "2a", 0, 0, 0.3923], ["Se", "2b", 0.5, 0, 0.8252]], "relaxed_in": "r²SCAN+rVV10", "starting_structure": "a calculated one from the Open Quantum Materials Database"}, "ground_state": {"method": "r²SCAN+rVV10", "program": "dft", "energy_above_hull_meV_per_atom": 50, "magnetic_order": "none"}, "run_times": {"this_property": ["r²SCAN+rVV10 single point with band energies, 2 runs (6 atoms, 60 k-points): 11 s (bands at 1 k-point) and 20 s (bands at 60 k-points) on 4 vCPUs (Intel Xeon).", "r²SCAN+rVV10 single point with band energies, 5 runs (6 atoms, 60 k-points): from 12 s (bands at 320 k-points) to 27 s (bands at 269 k-points) on 16 vCPUs (Intel Xeon), summing to 90 s.", "BoltzTraP2, band interpolation and Boltzmann transport (6 atoms, 4 bands, 792 irreducible k-points): 23 s on 4 vCPUs (AMD EPYC).", "Together these used 28 vCPU-minutes."]}}